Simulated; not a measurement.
{"material": "monolayer MoSi₂N₄ on Co(10-10)", "family": "contacts to monolayer semiconductors", "design": {"channel": "MoSi2N4", "contact": "Co", "face": "(10-10)"}, "system": "monolayer MoSi₂N₄ on Co(10-10)", "channel": "MoSi₂N₄", "contact": "Co", "contact_structure": "hcp", "contact_face": "(10-10)", "method": "One unstrained sheet on a slab of the contact, relaxed in r²SCAN+rVV10 by our DFT code, with 0.1 eV of Gaussian smearing, from a structure that the learned potential PET-MAD had chosen and relaxed. The free sheet's HSE06 band edges, with spin–orbit shifts from r²SCAN in VASP, are placed by the electrostatic potential at the sheet's innermost atoms. The values are the cells' weighted mean.", "check_against_measurements": {"summary": "Against published spectra of 18 monolayers on clean conductors (such as those of Bruix et al.), hole barriers were 0.20 eV off (root mean square, and 0.64 at worst), and the change from one channel to another 0.13 eV off, while three monolayer transistors' electron barriers (Xing et al. and Liu et al.) were 0.16 to 0.63 eV under the calculated ones. The change from one contact to another is much less sure: in those spectra it was 0.23 eV off, no better than predicting no change (0.20), and in devices, mostly of thicker flakes that were calculated as one sheet, it was 0.34 eV off against 0.42, a gain that rests on one laboratory's series, with only 5 of 14 large calculated changes measured at half their size or more. One more measured contact gave no result, as its relaxation didn't settle. A later comparison, with one spectrum each of MoSSe, WSSe, PtTe₂, phosphorene, arsenene and PbI₂ (such as that of Sakano et al.), was worse: their hole barriers were 0.38 eV off (0.73 for phosphorene), and a change of channel 0.41 eV, against 0.73 for predicting none. Beyond those, only the dichalcogenides of Mo and W, PtSe₂, InSe and GaSe were compared. The other properties, the metallic compounds and most of the other contacts weren't.", "properties": {"electron barrier": {"bar": "missed, with an error of 0.23 eV in a change of contact in spectra, against 0.20 for predicting no change, though it met the bar in devices and, over all the spectra, for a change of channel", "least_change_taken_as_resolved": "0.45 eV"}, "hole barrier": {"bar": "missed, with an error of 0.23 eV in a change of contact in spectra, against 0.20 for predicting no change, though it met the bar in devices and, over all the spectra, for a change of channel", "least_change_taken_as_resolved": "0.45 eV"}}, "failed": {"a barrier's change between two contacts, against spectra": "an error in a change of 0.23 eV, against a bar of 0.40 and 0.20 for predicting no change, though it beat that against devices"}}, "limits": "This is an ideal, clean and static contact to an undoped sheet, unlike a metal that is evaporated straight onto one. The free sheet's edges are moved rigidly, which leaves out the contact's screening of the gap and the mixing of their states. Barriers read from transistors can be far lower. Only pure Fe, Co and Ni have spin, and no charge density wave is looked for. The sheet can shift one thin slab's work function by up to about 0.3 eV.", "definitions": "The electron barrier is the sheet's conduction edge less the Fermi level, and the hole barrier the Fermi level less its valence edge. The spacing is between the two facing planes of atoms. The work of separation parts the two without letting either relax.", "free_sheet": {"structure": "MoSi₂N₄ type (α₁)", "lattice_A": [2.889, 2.889], "ionisation_energy_eV": 5.873, "electron_affinity_eV": 3.496}, "values": {"electron_barrier_eV": 0.053, "hole_barrier_eV": 2.324, "work_function_of_slab_underside_eV": 4.878, "vacuum_level_change_on_adding_sheet_eV": -1.338, "rigid_work_of_separation_J_per_m2": 0.588, "spacing_between_outer_planes_A": 2.458}, "cells": [{"contact_thickness": "8 planes", "contact_strains": [0.0156, -0.0376], "area_A2": 57.84, "weight": 0.5, "values": {"electron_barrier_eV": 0.053, "hole_barrier_eV": 2.324, "work_function_of_slab_underside_eV": 4.88, "vacuum_level_change_on_adding_sheet_eV": -1.34, "rigid_work_of_separation_J_per_m2": 0.597, "spacing_between_outer_planes_A": 2.453}, "largest_force_eV_per_A": 0.037, "structure_from_learned_potential": {"cell_A": [[0.0, 5.004, 0.0], [-11.557, 0.0, 0.0], [0.0, 0.0, 29.798]], "symbols": ["Mo", "N", "Si", "N", "N", "Si", "N", "Mo", "N", "Si", "N", "N", "Si", "N", "Mo", "N", "Si", "N", "N", "Si", "N", "Mo", "N", "Si", "N", "N", "Si", "N", "Mo", "N", "Si", "N", "N", "Si", "N", "Mo", "N", "Si", "N", "N", "Si", "N", "Mo", "N", "Si", "N", "N", "Si", "N", "Mo", "N", "Si", "N", "N", "Si", "N", "Co", "Co", "Co", "Co", "Co", "Co", "Co", "Co", "Co", "Co", "Co", "Co", "Co", "Co", "Co", "Co", "Co", "Co", "Co", "Co", "Co", "Co", "Co", "Co", "Co", "Co", "Co", "Co", "Co", "Co", "Co", "Co", "Co", "Co", "Co", "Co", "Co", "Co", "Co", "Co", "Co", "Co", "Co", "Co", "Co", "Co", "Co", "Co"], "positions_A": [[-19.498, 1.675, 19.287], [-19.497, 3.346, 20.551], [-19.5, 3.346, 22.288], [-18.054, 2.512, 22.787], [-19.496, 3.364, 18.045], [-19.518, 3.346, 16.353], [-18.097, 2.518, 15.772], [-20.946, 4.181, 19.304], [-20.942, 5.85, 20.554], [-20.944, 5.85, 22.291], [-19.498, 5.015, 22.79], [-20.952, 5.826, 18.022], [-20.951, 5.857, 16.321], [-19.501, 5.012, 15.773], [-16.615, 1.681, 19.288], [-16.613, 3.348, 20.543], [-16.612, 3.346, 22.282], [-15.168, 2.513, 22.79], [-16.621, 3.343, 17.993], [-16.621, 3.347, 16.285], [-15.162, 2.51, 15.773], [-18.052, 4.183, 19.288], [-18.055, 5.85, 20.543], [-18.056, 5.848, 22.282], [-16.613, 5.014, 22.787], [-18.046, 5.845, 17.994], [-18.042, 5.849, 16.286], [-16.566, 5.02, 15.772], [-13.72, 1.678, 19.305], [-13.726, 3.348, 20.554], [-13.724, 3.348, 22.291], [-12.278, 2.516, 22.798], [-13.715, 3.324, 18.023], [-13.712, 3.354, 16.321], [-12.256, 2.512, 15.772], [-15.168, 4.177, 19.287], [-15.171, 5.848, 20.551], [-15.168, 5.849, 22.288], [-13.723, 5.017, 22.794], [-15.172, 5.866, 18.045], [-15.145, 5.848, 16.353], [-13.719, 5.014, 15.878], [-10.83, 1.68, 19.301], [-10.834, 3.349, 20.56], [-10.833, 3.349, 22.296], [-9.387, 2.514, 22.794], [-10.843, 3.36, 18.036], [-10.822, 3.345, 16.333], [-9.387, 2.512, 15.878], [-12.279, 4.182, 19.301], [-12.278, 5.851, 20.56], [-12.278, 5.851, 22.296], [-10.831, 5.018, 22.798], [-12.267, 5.862, 18.035], [-12.284, 5.847, 16.333], [-10.849, 5.014, 15.771], [-7.55, 2.515, 13.782], [-3.8, 2.508, 13.747], [-0.142, 2.514, 13.761], [-7.754, 0.006, 13.747], [-4.003, 0.014, 13.78], [0.146, 0.011, 13.761], [-5.772, 3.75, 13.061], [-1.938, 3.812, 13.086], [-9.619, 3.689, 13.087], [-5.781, 1.248, 13.061], [-1.936, 1.187, 13.087], [-9.615, 1.31, 13.086], [-7.705, 3.753, 11.707], [-3.852, 3.753, 11.707], [0.0, 3.753, 11.707], [-7.705, 1.251, 11.707], [-3.852, 1.251, 11.707], [0.0, 1.251, 11.707], [-5.779, 5.004, 11.031], [-1.926, 5.004, 11.031], [-9.631, 5.004, 11.031], [-5.779, 2.502, 11.031], [-1.926, 2.502, 11.031], [-9.631, 2.502, 11.031], [-7.705, 5.004, 9.611], [-3.852, 5.004, 9.611], [0.0, 5.004, 9.611], [-7.705, 2.502, 9.611], [-3.852, 2.502, 9.611], [0.0, 2.502, 9.611], [-5.779, 1.251, 8.979], [-1.926, 1.251, 8.979], [-9.631, 1.251, 8.979], [-5.779, 3.753, 8.979], [-1.926, 3.753, 8.979], [-9.631, 3.753, 8.979], [-7.705, 1.251, 7.528], [-3.852, 1.251, 7.528], [0.0, 1.251, 7.528], [-7.705, 3.753, 7.528], [-3.852, 3.753, 7.528], [0.0, 3.753, 7.528], [-5.779, 2.502, 7.0], [-1.926, 2.502, 7.0], [-9.631, 2.502, 7.0], [-5.779, 5.004, 7.0], [-1.926, 5.004, 7.0], [-9.631, 5.004, 7.0]]}, "structure_after_dft": {"cell_A": [[0.0, 5.004, 0.0], [-11.557, 0.0, 0.0], [0.0, 0.0, 29.798]], "symbols": ["Mo", "N", "Si", "N", "N", "Si", "N", "Mo", "N", "Si", "N", "N", "Si", "N", "Mo", "N", "Si", "N", "N", "Si", "N", "Mo", "N", "Si", "N", "N", "Si", "N", "Mo", "N", "Si", "N", "N", "Si", "N", "Mo", "N", "Si", "N", "N", "Si", "N", "Mo", "N", "Si", "N", "N", "Si", "N", "Mo", "N", "Si", "N", "N", "Si", "N", "Co", "Co", "Co", "Co", "Co", "Co", "Co", "Co", "Co", "Co", "Co", "Co", "Co", "Co", "Co", "Co", "Co", "Co", "Co", "Co", "Co", "Co", "Co", "Co", "Co", "Co", "Co", "Co", "Co", "Co", "Co", "Co", "Co", "Co", "Co", "Co", "Co", "Co", "Co", "Co", "Co", "Co", "Co", "Co", "Co", "Co", "Co", "Co"], "positions_A": [[-19.501, 1.747, 19.542], [-19.5, 3.415, 20.787], [-19.5, 3.416, 22.521], [-18.056, 2.582, 23.017], [-19.5, 3.424, 18.304], [-19.502, 3.416, 16.579], [-18.064, 2.582, 16.096], [-20.946, 4.25, 19.546], [-20.945, 5.918, 20.786], [-20.945, 5.918, 22.52], [-19.501, 5.084, 23.017], [-20.944, 5.908, 18.291], [-20.948, 5.921, 16.56], [-19.495, 5.084, 16.04], [-16.612, 1.747, 19.545], [-16.609, 3.415, 20.787], [-16.611, 3.416, 22.521], [-15.166, 2.582, 23.017], [-16.608, 3.411, 18.298], [-16.616, 3.418, 16.569], [-15.171, 2.582, 16.041], [-18.054, 4.249, 19.546], [-18.057, 5.918, 20.787], [-18.056, 5.918, 22.521], [-16.611, 5.084, 23.017], [-18.059, 5.912, 18.298], [-18.05, 5.92, 16.569], [-16.603, 5.084, 16.095], [-13.721, 1.747, 19.546], [-13.722, 3.416, 20.786], [-13.722, 3.416, 22.52], [-12.277, 2.582, 23.017], [-13.723, 3.405, 18.291], [-13.719, 3.419, 16.56], [-12.266, 2.582, 16.061], [-15.166, 4.249, 19.542], [-15.167, 5.917, 20.787], [-15.166, 5.918, 22.521], [-13.722, 5.084, 23.017], [-15.167, 5.926, 18.304], [-15.164, 5.918, 16.578], [-13.724, 5.085, 16.107], [-10.831, 1.747, 19.543], [-10.834, 3.415, 20.786], [-10.833, 3.416, 22.52], [-9.388, 2.581, 23.017], [-10.835, 3.418, 18.301], [-10.827, 3.418, 16.574], [-9.385, 2.583, 16.106], [-12.279, 4.249, 19.543], [-12.275, 5.917, 20.786], [-12.277, 5.918, 22.52], [-10.832, 5.084, 23.017], [-12.274, 5.921, 18.301], [-12.282, 5.92, 16.574], [-10.843, 5.084, 16.061], [-7.681, 2.508, 13.576], [-3.818, 2.51, 13.668], [-0.059, 2.509, 13.624], [-7.738, 0.009, 13.669], [-3.88, 0.006, 13.574], [0.057, 0.006, 13.623], [-5.778, 3.752, 12.894], [-1.926, 3.768, 12.889], [-9.632, 3.744, 12.895], [-5.78, 1.255, 12.894], [-1.926, 1.241, 12.895], [-9.631, 1.265, 12.889], [-7.705, 3.753, 11.499], [-3.852, 3.753, 11.499], [0.0, 3.753, 11.499], [-7.705, 1.251, 11.499], [-3.852, 1.251, 11.499], [0.0, 1.251, 11.499], [-5.779, 5.004, 10.77], [-1.926, 5.004, 10.77], [-9.631, 5.004, 10.77], [-5.779, 2.502, 10.77], [-1.926, 2.502, 10.77], [-9.631, 2.502, 10.77], [-7.705, 5.004, 9.321], [-3.852, 5.004, 9.321], [0.0, 5.004, 9.321], [-7.705, 2.502, 9.321], [-3.852, 2.502, 9.321], [0.0, 2.502, 9.321], [-5.779, 1.251, 8.608], [-1.926, 1.251, 8.608], [-9.631, 1.251, 8.608], [-5.779, 3.753, 8.608], [-1.926, 3.753, 8.608], [-9.631, 3.753, 8.608], [-7.705, 1.251, 7.17], [-3.852, 1.251, 7.17], [0.0, 1.251, 7.17], [-7.705, 3.753, 7.17], [-3.852, 3.753, 7.17], [0.0, 3.753, 7.17], [-5.779, 2.502, 6.526], [-1.926, 2.502, 6.526], [-9.631, 2.502, 6.526], [-5.779, 5.004, 6.526], [-1.926, 5.004, 6.526], [-9.631, 5.004, 6.526]]}}, {"contact_thickness": "10 planes", "contact_strains": [0.0156, -0.0376], "area_A2": 57.84, "weight": 0.5, "values": {"electron_barrier_eV": 0.054, "hole_barrier_eV": 2.323, "work_function_of_slab_underside_eV": 4.876, "vacuum_level_change_on_adding_sheet_eV": -1.336, "rigid_work_of_separation_J_per_m2": 0.58, "spacing_between_outer_planes_A": 2.462}, "largest_force_eV_per_A": 0.013, "structure_from_learned_potential": {"cell_A": [[0.0, 5.004, 0.0], [-11.557, 0.0, 0.0], [0.0, 0.0, 31.879]], "symbols": ["Mo", "N", "Si", "N", "N", "Si", "N", "Mo", "N", "Si", "N", "N", "Si", "N", "Mo", "N", "Si", "N", "N", "Si", "N", "Mo", "N", "Si", "N", "N", "Si", "N", "Mo", "N", "Si", "N", "N", "Si", "N", "Mo", "N", "Si", "N", "N", "Si", "N", "Mo", "N", "Si", "N", "N", "Si", "N", "Mo", "N", "Si", "N", "N", "Si", "N", "Co", "Co", "Co", "Co", "Co", "Co", "Co", "Co", "Co", "Co", "Co", "Co", "Co", "Co", "Co", "Co", "Co", "Co", "Co", "Co", "Co", "Co", "Co", "Co", "Co", "Co", "Co", "Co", "Co", "Co", "Co", "Co", "Co", "Co", "Co", "Co", "Co", "Co", "Co", "Co", "Co", "Co", "Co", "Co", "Co", "Co", "Co", "Co", "Co", "Co", "Co", "Co", "Co", "Co", "Co", "Co", "Co", "Co", "Co", "Co"], "positions_A": [[-8.91, -0.821, 21.37], [-8.909, 0.845, 22.625], [-8.907, 0.843, 24.364], [-7.464, 0.011, 24.871], [-8.917, 0.84, 20.075], [-8.917, 0.844, 18.367], [-7.457, 0.007, 17.855], [-10.347, 1.681, 21.37], [-10.35, 3.347, 22.625], [-10.351, 3.346, 24.364], [-8.908, 2.511, 24.868], [-10.341, 3.342, 20.075], [-10.337, 3.347, 18.368], [-8.861, 2.518, 17.853], [-6.015, -0.824, 21.386], [-6.022, 0.845, 22.636], [-6.019, 0.845, 24.373], [-4.574, 0.013, 24.88], [-6.011, 0.822, 20.104], [-6.007, 0.852, 18.403], [-4.552, 0.01, 17.853], [-7.464, 1.675, 21.368], [-7.467, 3.346, 22.633], [-7.464, 3.346, 24.369], [-6.019, 2.514, 24.876], [-7.467, 3.363, 20.127], [-7.441, 3.346, 18.435], [-6.015, 2.512, 17.959], [-3.126, -0.822, 21.383], [-3.129, 0.847, 22.641], [-3.128, 0.846, 24.378], [-1.682, 0.012, 24.876], [-3.138, 0.857, 20.117], [-3.117, 0.842, 18.415], [-1.683, 0.01, 17.959], [-4.574, 1.68, 21.383], [-4.573, 3.349, 22.641], [-4.573, 3.348, 24.377], [-3.127, 2.515, 24.88], [-4.563, 3.36, 20.117], [-4.58, 3.344, 18.414], [-3.145, 2.512, 17.853], [-0.236, -0.827, 21.368], [-0.236, 0.844, 22.633], [-0.238, 0.844, 24.369], [1.208, 0.009, 24.868], [-0.234, 0.861, 20.127], [-0.256, 0.844, 18.435], [1.164, 0.015, 17.853], [-1.685, 1.678, 21.386], [-1.68, 3.348, 22.636], [-1.682, 3.348, 24.373], [-0.237, 2.513, 24.871], [-1.69, 3.324, 20.104], [-1.69, 3.354, 18.403], [-0.239, 2.51, 17.855], [-7.858, 2.515, 15.865], [-3.706, 2.513, 15.844], [-0.05, 2.508, 15.83], [-7.652, 0.006, 15.83], [-3.996, 0.011, 15.844], [0.157, 0.012, 15.867], [-5.788, 3.688, 15.163], [-1.911, 3.81, 15.162], [-9.634, 3.75, 15.136], [-5.79, 1.308, 15.162], [-1.914, 1.186, 15.163], [-9.625, 1.247, 15.137], [-7.705, 3.753, 13.796], [-3.852, 3.753, 13.796], [0.0, 3.753, 13.796], [-7.705, 1.251, 13.796], [-3.852, 1.251, 13.796], [0.0, 1.251, 13.796], [-5.779, 5.004, 13.11], [-1.926, 5.004, 13.11], [-9.631, 5.004, 13.11], [-5.779, 2.502, 13.11], [-1.926, 2.502, 13.11], [-9.631, 2.502, 13.11], [-7.705, 5.004, 11.691], [-3.852, 5.004, 11.691], [0.0, 5.004, 11.691], [-7.705, 2.502, 11.691], [-3.852, 2.502, 11.691], [0.0, 2.502, 11.691], [-5.779, 1.251, 11.042], [-1.926, 1.251, 11.042], [-9.631, 1.251, 11.042], [-5.779, 3.753, 11.042], [-1.926, 3.753, 11.042], [-9.631, 3.753, 11.042], [-7.705, 1.251, 9.616], [-3.852, 1.251, 9.616], [0.0, 1.251, 9.616], [-7.705, 3.753, 9.616], [-3.852, 3.753, 9.616], [0.0, 3.753, 9.616], [-5.779, 2.502, 8.972], [-1.926, 2.502, 8.972], [-9.631, 2.502, 8.972], [-5.779, 5.004, 8.972], [-1.926, 5.004, 8.972], [-9.631, 5.004, 8.972], [-7.705, 2.502, 7.531], [-3.852, 2.502, 7.531], [0.0, 2.502, 7.531], [-7.705, 5.004, 7.531], [-3.852, 5.004, 7.531], [0.0, 5.004, 7.531], [-5.779, 3.753, 7.0], [-1.926, 3.753, 7.0], [-9.631, 3.753, 7.0], [-5.779, 1.251, 7.0], [-1.926, 1.251, 7.0], [-9.631, 1.251, 7.0]]}, "structure_after_dft": {"cell_A": [[0.0, 5.004, 0.0], [-11.557, 0.0, 0.0], [0.0, 0.0, 31.879]], "symbols": ["Mo", "N", "Si", "N", "N", "Si", "N", "Mo", "N", "Si", "N", "N", "Si", "N", "Mo", "N", "Si", "N", "N", "Si", "N", "Mo", "N", "Si", "N", "N", "Si", "N", "Mo", "N", "Si", "N", "N", "Si", "N", "Mo", "N", "Si", "N", "N", "Si", "N", "Mo", "N", "Si", "N", "N", "Si", "N", "Mo", "N", "Si", "N", "N", "Si", "N", "Co", "Co", "Co", "Co", "Co", "Co", "Co", "Co", "Co", "Co", "Co", "Co", "Co", "Co", "Co", "Co", "Co", "Co", "Co", "Co", "Co", "Co", "Co", "Co", "Co", "Co", "Co", "Co", "Co", "Co", "Co", "Co", "Co", "Co", "Co", "Co", "Co", "Co", "Co", "Co", "Co", "Co", "Co", "Co", "Co", "Co", "Co", "Co", "Co", "Co", "Co", "Co", "Co", "Co", "Co", "Co", "Co", "Co", "Co", "Co"], "positions_A": [[-8.906, -0.752, 21.666], [-8.903, 0.916, 22.908], [-8.904, 0.916, 24.643], [-7.46, 0.082, 25.139], [-8.901, 0.911, 20.418], [-8.91, 0.92, 18.689], [-7.465, 0.084, 18.162], [-10.348, 1.75, 21.666], [-10.35, 3.418, 22.908], [-10.349, 3.418, 24.643], [-8.904, 2.584, 25.139], [-10.352, 3.414, 20.418], [-10.343, 3.422, 18.689], [-8.896, 2.585, 18.214], [-6.014, -0.752, 21.667], [-6.015, 0.916, 22.908], [-6.015, 0.916, 24.642], [-4.571, 0.082, 25.139], [-6.016, 0.906, 20.412], [-6.012, 0.92, 18.681], [-4.56, 0.083, 18.183], [-7.459, 1.749, 21.662], [-7.46, 3.418, 22.909], [-7.46, 3.418, 24.643], [-6.015, 2.584, 25.139], [-7.46, 3.428, 20.425], [-7.458, 3.42, 18.698], [-6.018, 2.586, 18.227], [-3.124, -0.753, 21.664], [-3.127, 0.915, 22.908], [-3.126, 0.916, 24.642], [-1.681, 0.082, 25.139], [-3.128, 0.92, 20.422], [-3.12, 0.919, 18.695], [-1.679, 0.084, 18.228], [-4.572, 1.75, 21.664], [-4.569, 3.418, 22.908], [-4.57, 3.418, 24.642], [-3.126, 2.584, 25.139], [-4.568, 3.422, 20.422], [-4.576, 3.421, 18.695], [-3.136, 2.585, 18.184], [-0.237, -0.753, 21.662], [-0.236, 0.915, 22.909], [-0.236, 0.916, 24.643], [1.208, 0.082, 25.139], [-0.236, 0.925, 20.424], [-0.238, 0.918, 18.698], [1.2, 0.083, 18.214], [-1.682, 1.75, 21.667], [-1.681, 3.418, 22.908], [-1.681, 3.418, 24.642], [-0.237, 2.584, 25.139], [-1.68, 3.408, 20.412], [-1.684, 3.422, 18.682], [-0.232, 2.586, 18.162], [-7.728, 2.507, 15.694], [-3.796, 2.508, 15.733], [-0.033, 2.511, 15.778], [-7.671, 0.009, 15.777], [-3.909, 0.006, 15.735], [0.025, 0.005, 15.692], [-5.78, 3.744, 15.009], [-1.925, 3.77, 15.004], [-9.631, 3.755, 15.009], [-5.78, 1.267, 15.004], [-1.925, 1.242, 15.01], [-9.63, 1.255, 15.009], [-7.705, 3.753, 13.617], [-3.852, 3.753, 13.617], [0.0, 3.753, 13.617], [-7.705, 1.251, 13.617], [-3.852, 1.251, 13.617], [0.0, 1.251, 13.617], [-5.779, 5.004, 12.876], [-1.926, 5.004, 12.876], [-9.631, 5.004, 12.876], [-5.779, 2.502, 12.876], [-1.926, 2.502, 12.876], [-9.631, 2.502, 12.876], [-7.705, 5.004, 11.441], [-3.852, 5.004, 11.441], [0.0, 5.004, 11.441], [-7.705, 2.502, 11.441], [-3.852, 2.502, 11.441], [0.0, 2.502, 11.441], [-5.779, 1.251, 10.729], [-1.926, 1.251, 10.729], [-9.631, 1.251, 10.729], [-5.779, 3.753, 10.729], [-1.926, 3.753, 10.729], [-9.631, 3.753, 10.729], [-7.705, 1.251, 9.282], [-3.852, 1.251, 9.282], [0.0, 1.251, 9.282], [-7.705, 3.753, 9.282], [-3.852, 3.753, 9.282], [0.0, 3.753, 9.282], [-5.779, 2.502, 8.564], [-1.926, 2.502, 8.564], [-9.631, 2.502, 8.564], [-5.779, 5.004, 8.564], [-1.926, 5.004, 8.564], [-9.631, 5.004, 8.564], [-7.705, 2.502, 7.126], [-3.852, 2.502, 7.126], [0.0, 2.502, 7.126], [-7.705, 5.004, 7.126], [-3.852, 5.004, 7.126], [0.0, 5.004, 7.126], [-5.779, 3.753, 6.483], [-1.926, 3.753, 6.483], [-9.631, 3.753, 6.483], [-5.779, 1.251, 6.483], [-1.926, 1.251, 6.483], [-9.631, 1.251, 6.483]]}}], "notes_on_the_results": {"notes": ["in the slab's own method the sheet's conduction edge lies at −0.02 eV from the Fermi level, so with 0.1 eV of smearing electrons enter that band and hold the Fermi level there; the electron barrier uses HSE06's edge with its spin–orbit shift, which lies at +0.07 eV from that one"]}, "run_times": ["starting structure from the learned potential PET-MAD, 2 runs (104 to 116 atoms): 149 to 171 s each on 16 vCPUs (AMD EPYC).", "r²SCAN+rVV10 relaxation in our DFT code, 2 runs (104 to 116 atoms): 1,842 to 2,069 s each on 60 vCPUs (AMD EPYC).", "r²SCAN+rVV10 single point in our DFT code, 2 runs (104 to 116 atoms): 2,663 to 6,173 s each on 60 vCPUs (AMD EPYC).", "r²SCAN+rVV10 single points on the whole and its two parts in our DFT code, 2 runs (104 to 116 atoms): 668 to 1,045 s each on 60 vCPUs (AMD EPYC)."]}